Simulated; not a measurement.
{"series": "XPS lines: Interstitial O, in a stack of amorphous HfO₂ between W(110) electrodes with 6.2 more O per nm², by its depth", "what_changes": "its depth. The atom with the hole differs too, as each member says", "about": "These values are gathered from the members' own records, and the series may have further members that aren't given here. A pair of members is compared in the methods that have both. The methods disagree on it if two put it in opposite orders, each by more than any stated margin, and it's otherwise too close to tell if one is within that margin. Signs are counted likewise. A percentage is null where the mean size is within the margin. Agreement between methods doesn't show that they're right.", "quantities": [{"quantity": "the change that the defect makes in an atom's O 1s binding energy, in eV", "methods_and_checks": ["XPS binding energies by ΔSCF in VASP 6.6.1, with plane waves to 420 eV and PAW potentials, in the meta-GGA r²SCAN, the meta-GGA LAK and the GGA PBEsol, each self-consistent. A binding energy is the total energy with one core electron taken from one atom, less the ground state's, with the atoms held. The valence electrons relax about the hole. The hole is spherical and has no spin, and the other core electrons are frozen, so there are no multiplets, spin–orbit splittings, satellites or widths. The structures were relaxed beforehand in our DFT code's r²SCAN. The runs have the one k-point (¼, ¼, 0), 0.2 eV of Gaussian smearing and no spin. The electron goes to the Fermi level, so the cell stays neutral. The hole's periodic images are removed by this study's own model of a Gaussian charge between grounded plates, with the oxide's calculated optical permittivity. The metal's electrons screen the hole, partly on its own atom, whose gain is counted in the bands within about 1 eV of the Fermi level. Holes are made only in the metal and within about 5.5 Å of it, since in so small a cell a further one and its images can pull the oxide's conduction band down to the Fermi level. The defect has the lowest form that a search found near its site, from starts that were built by rule or proposed by learned potentials. It's named as it was built, and its bonds show what it became. Only a few of the added and near atoms have a hole. Most near ones were picked for a bond to an added atom or for the largest change of their potential in our DFT code, so they aren't typical. The Fermi level sets its charge. Its own images are removed by that model too, with the static permittivity and a charge that is fitted to the far atoms' levels. Each binding energy is calculated as a difference from the same line in a gas, and put on an absolute scale by the measured O 1s at 539.9 eV in H₂O (as given in Huang, J. Chem. Theory Comput., 20, 7990, 2024). A shift uses no measured value. Against measurements, this study's HSE06 values (r²SCAN's at metals) were off on average by 0.32 eV (28.4%) in 55 shifts of atoms at interfaces or defects (with the right sign in 50 of the 51 of 0.3 eV or more), 0.33 eV (12.1%) in 16 shifts between layers (with the right sign in 16 of the 16 of 0.3 eV or more) and 0.42 eV (42% of a typical shift of 1 eV) in 38 lines counted from another element's or from a metal's Fermi level. Our marks are 25% with nine right signs in ten for each of the first two groups, and 0.5 eV for the third. By those, the first misses. Without GeO₂'s values, whose miss led us to change Ge's PAW file, the first group was 0.29 eV (26.6%) off, and the first misses. 49 more measured values have no calculated one. A measured peak's assignment to a bonding is itself often inferred, and some were measured on another shell, as Ga's and Ge's 3d. Of the shifts in the first two groups, O's 12 were 0.50 eV (32.1%) off. As a test of the frozen core, HSE06's shifts between gas molecules were set against all-electron ΔSCF in PySCF: O 1s was, on average over 15 shifts, 0.02 eV (1%) off. Each value is one atom's, in one small model, and atoms of one bonding differ by a few tenths of an eV in a glass. The core is frozen but for the hole."], "members": [{"member": "interstitial O, 1.3 Å outside the electrode's outer plane at interface 1: O110, 2.6 Å from the defect's centre, with bonds to three W and one Hf", "note": "With the defect, 4 bonds beyond the defect's own atoms have formed or broken, so the changes include a rearrangement of the stack.", "r²SCAN": 0.53, "LAK": 0.52, "PBEsol": 0.55}, {"member": "interstitial O, 1.4 Å outside the electrode's outer plane at interface 2: O154, 2.6 Å from the defect's centre, with bonds to four Hf", "r²SCAN": 0.01, "LAK": 0.03, "PBEsol": 0.03}], "agreement": {"margin": 0.1, "all methods": {"on_each_member's_sign": {"agree": 1, "disagree": 0, "too_close_to_tell": 1}, "on_each_pair's_order": {"agree": 1, "disagree": 0}}, "LAK against r²SCAN": {"on_each_member's_sign": {"agree": 1, "disagree": 0, "too_close_to_tell": 1}, "on_each_pair's_order": {"agree": 1, "disagree": 0}, "mean_difference": 0.005, "mean_absolute_difference_as_percent_of_the_mean_size": 5.6, "mean_absolute_difference_in_changes_between_members_as_percent_of_their_mean_size": 5.8}, "PBEsol against r²SCAN": {"on_each_member's_sign": {"agree": 1, "disagree": 0, "too_close_to_tell": 1}, "on_each_pair's_order": {"agree": 1, "disagree": 0}, "mean_difference": 0.02, "mean_absolute_difference_as_percent_of_the_mean_size": 7.4, "mean_absolute_difference_in_changes_between_members_as_percent_of_their_mean_size": 0.0}}}, {"quantity": "the added atom's O 1s binding energy from the Fermi level, in eV", "methods_and_checks": ["XPS binding energies by ΔSCF in VASP 6.6.1, with plane waves to 420 eV and PAW potentials, in the meta-GGA r²SCAN, the meta-GGA LAK and the GGA PBEsol, each self-consistent. A binding energy is the total energy with one core electron taken from one atom, less the ground state's, with the atoms held. The valence electrons relax about the hole. The hole is spherical and has no spin, and the other core electrons are frozen, so there are no multiplets, spin–orbit splittings, satellites or widths. The structures were relaxed beforehand in our DFT code's r²SCAN. The runs have the one k-point (¼, ¼, 0), 0.2 eV of Gaussian smearing and no spin. The electron goes to the Fermi level, so the cell stays neutral. The hole's periodic images are removed by this study's own model of a Gaussian charge between grounded plates, with the oxide's calculated optical permittivity. The metal's electrons screen the hole, partly on its own atom, whose gain is counted in the bands within about 1 eV of the Fermi level. Holes are made only in the metal and within about 5.5 Å of it, since in so small a cell a further one and its images can pull the oxide's conduction band down to the Fermi level. The defect has the lowest form that a search found near its site, from starts that were built by rule or proposed by learned potentials. It's named as it was built, and its bonds show what it became. Only a few of the added and near atoms have a hole. Most near ones were picked for a bond to an added atom or for the largest change of their potential in our DFT code, so they aren't typical. The Fermi level sets its charge. Its own images are removed by that model too, with the static permittivity and a charge that is fitted to the far atoms' levels. Each binding energy is calculated as a difference from the same line in a gas, and put on an absolute scale by the measured O 1s at 539.9 eV in H₂O (as given in Huang, J. Chem. Theory Comput., 20, 7990, 2024). A shift uses no measured value. Against measurements, this study's HSE06 values (r²SCAN's at metals) were off on average by 0.32 eV (28.4%) in 55 shifts of atoms at interfaces or defects (with the right sign in 50 of the 51 of 0.3 eV or more), 0.33 eV (12.1%) in 16 shifts between layers (with the right sign in 16 of the 16 of 0.3 eV or more) and 0.42 eV (42% of a typical shift of 1 eV) in 38 lines counted from another element's or from a metal's Fermi level. Our marks are 25% with nine right signs in ten for each of the first two groups, and 0.5 eV for the third. By those, the first misses. Without GeO₂'s values, whose miss led us to change Ge's PAW file, the first group was 0.29 eV (26.6%) off, and the first misses. 49 more measured values have no calculated one. A measured peak's assignment to a bonding is itself often inferred, and some were measured on another shell, as Ga's and Ge's 3d. Of the shifts in the first two groups, O's 12 were 0.50 eV (32.1%) off. As a test of the frozen core, HSE06's shifts between gas molecules were set against all-electron ΔSCF in PySCF: O 1s was, on average over 15 shifts, 0.02 eV (1%) off. Each value is one atom's, in one small model, and atoms of one bonding differ by a few tenths of an eV in a glass. The core is frozen but for the hole."], "members": [{"member": "interstitial O, 1.3 Å outside the electrode's outer plane at interface 1: O251, added, with bonds to three W", "note": "With the defect, 4 bonds beyond the defect's own atoms have formed or broken, so the changes include a rearrangement of the stack.", "r²SCAN": 530.6, "LAK": 530.52, "PBEsol": 530.88}, {"member": "interstitial O, 1.4 Å outside the electrode's outer plane at interface 2: O251, added, with bonds to three W and two Hf", "r²SCAN": 531.16, "LAK": 531.07, "PBEsol": 531.4}], "agreement": {"margin": 0.1, "all methods": {"on_each_member's_sign": {"agree": 2, "disagree": 0}, "on_each_pair's_order": {"agree": 1, "disagree": 0}}, "LAK against r²SCAN": {"on_each_member's_sign": {"agree": 2, "disagree": 0}, "on_each_pair's_order": {"agree": 1, "disagree": 0}, "mean_difference": -0.085, "mean_absolute_difference_as_percent_of_the_mean_size": 0.0, "mean_absolute_difference_in_changes_between_members_as_percent_of_their_mean_size": 1.8}, "PBEsol against r²SCAN": {"on_each_member's_sign": {"agree": 2, "disagree": 0}, "on_each_pair's_order": {"agree": 1, "disagree": 0}, "mean_difference": 0.26, "mean_absolute_difference_as_percent_of_the_mean_size": 0.0, "mean_absolute_difference_in_changes_between_members_as_percent_of_their_mean_size": 7.1}}}, {"quantity": "the change that the defect makes in an atom's W 4f binding energy, in eV", "methods_and_checks": ["XPS binding energies by ΔSCF in VASP 6.6.1, with plane waves to 420 eV and PAW potentials, in the meta-GGA r²SCAN, the meta-GGA LAK and the GGA PBEsol, each self-consistent. A binding energy is the total energy with one core electron taken from one atom, less the ground state's, with the atoms held. The valence electrons relax about the hole. The hole is spherical and has no spin, and the other core electrons are frozen, so there are no multiplets, spin–orbit splittings, satellites or widths. The structures were relaxed beforehand in our DFT code's r²SCAN. The runs have the one k-point (¼, ¼, 0), 0.2 eV of Gaussian smearing and no spin. The electron goes to the Fermi level, so the cell stays neutral. The hole's periodic images are removed by this study's own model of a Gaussian charge between grounded plates, with the oxide's calculated optical permittivity. The metal's electrons screen the hole, partly on its own atom, whose gain is counted in the bands within about 1 eV of the Fermi level. Holes are made only in the metal and within about 5.5 Å of it, since in so small a cell a further one and its images can pull the oxide's conduction band down to the Fermi level. The defect has the lowest form that a search found near its site, from starts that were built by rule or proposed by learned potentials. It's named as it was built, and its bonds show what it became. Only a few of the added and near atoms have a hole. Most near ones were picked for a bond to an added atom or for the largest change of their potential in our DFT code, so they aren't typical. The Fermi level sets its charge. Its own images are removed by that model too, with the static permittivity and a charge that is fitted to the far atoms' levels. Each binding energy is calculated as a difference from the same line in a gas, and put on an absolute scale by the measured W 4f₇/₂ at 37.92 eV in W(CO)₆ (as given in Chen, Lawrence Berkeley Laboratory preprint LBL-11443, 1980). A shift uses no measured value. Against measurements, this study's HSE06 values (r²SCAN's at metals) were off on average by 0.32 eV (28.4%) in 55 shifts of atoms at interfaces or defects (with the right sign in 50 of the 51 of 0.3 eV or more), 0.33 eV (12.1%) in 16 shifts between layers (with the right sign in 16 of the 16 of 0.3 eV or more) and 0.42 eV (42% of a typical shift of 1 eV) in 38 lines counted from another element's or from a metal's Fermi level. Our marks are 25% with nine right signs in ten for each of the first two groups, and 0.5 eV for the third. By those, the first misses. Without GeO₂'s values, whose miss led us to change Ge's PAW file, the first group was 0.29 eV (26.6%) off, and the first misses. 49 more measured values have no calculated one. A measured peak's assignment to a bonding is itself often inferred, and some were measured on another shell, as Ga's and Ge's 3d. Of the shifts in the first two groups, W's 3 were 0.08 eV (22%) off, too small. As a test of the frozen core, HSE06's shifts between gas molecules were set against all-electron ΔSCF in PySCF: W 4f was, in one shift, 0.20 eV (5%) too large. Each value is one atom's, in one small model, and atoms of one bonding differ by a few tenths of an eV in a glass. The core is frozen but for the hole."], "members": [{"member": "interstitial O, 1.3 Å outside the electrode's outer plane at interface 1: W72, bonded to the added O, with bonds to six W and three O", "note": "With the defect, 4 bonds beyond the defect's own atoms have formed or broken, so the changes include a rearrangement of the stack.", "r²SCAN": 0.48, "LAK": 0.5, "PBEsol": 0.46}, {"member": "interstitial O, 1.4 Å outside the electrode's outer plane at interface 2: W13, bonded to the added O, with bonds to five W and three O", "r²SCAN": 0.37, "LAK": 0.37, "PBEsol": 0.35}], "agreement": {"margin": 0.1, "all methods": {"on_each_member's_sign": {"agree": 2, "disagree": 0}, "on_each_pair's_order": {"agree": 1, "disagree": 0}}, "LAK against r²SCAN": {"on_each_member's_sign": {"agree": 2, "disagree": 0}, "on_each_pair's_order": {"agree": 1, "disagree": 0}, "mean_difference": 0.01, "mean_absolute_difference_as_percent_of_the_mean_size": 2.4, "mean_absolute_difference_in_changes_between_members_as_percent_of_their_mean_size": 18.2}, "PBEsol against r²SCAN": {"on_each_member's_sign": {"agree": 2, "disagree": 0}, "on_each_pair's_order": {"agree": 1, "disagree": 0}, "mean_difference": -0.02, "mean_absolute_difference_as_percent_of_the_mean_size": 4.7, "mean_absolute_difference_in_changes_between_members_as_percent_of_their_mean_size": 0.0}}}]}